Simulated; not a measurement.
{"formula": "SrAu4Zn6", "space_group": "P-6m2", "property": "optical response and colour of a metal", "method": {"name": "r²SCAN", "program": "dft", "known_error": "In our tests on 21 metals, its reflectance near 633 nm missed the measured one by 4 percentage points in the median, but by 19 to 28 in copper, TiN and AuAl₂, and in an earlier test by 38 in VN."}, "notes": ["The spectrum is that of independent particles, without local fields or spin–orbit coupling. The free electrons' damping isn't calculated, but taken as 0.1 eV. The transitions between bands are smeared by 0.1 eV, and their lifetimes, which would smooth peaks and dips, are left out.", "A reflectance is a flat surface's at normal incidence, and the colour is that of its mirror reflection in daylight. They and ε are means over polarisations. The film is free-standing and has that mean ε, and the sunlight is AM1.5G. The sphere is far smaller than the wavelength, and a value for a range is a mean over photon energy.", "r²SCAN puts the filled d bands of Au too high, so any transitions from them begin too low, in a true metal by some tenths of an eV.", "The lowest plasmon is taken as the first energy at which ε₁ rises through zero with an ε₂ under 2, or under 5 if that zero is sharp. The strongest peak of energy loss can lie far higher. Over 8 eV ε₁ often grazes zero, so the plasmon can be many eV wide, and another zero could have counted. Its energy hasn't been tested against measurement."], "structure": {"cell": {"a": 7.344, "c": 4.273}, "sites": [["Sr", "1a", 0, 0, 0], ["Au", "1c", "1/3", "2/3", 0], ["Au", "3k", 0.8008, 0.1992, 0.5], ["Zn", "3j", 0.5396, 0.4604, 0], ["Zn", "3k", 0.2075, 0.7925, 0.5]], "relaxed_in": "r²SCAN", "starting_structure": "a calculated one from the Open Quantum Materials Database"}, "values": {"unscreened_plasma_energy_of_free_electrons_eV": 5.67, "least_unscreened_plasma_energy_over_polarisations_eV": 4.9, "polarisation_of_plasmon_and_onset": "along c", "lowest_plasmon_eV": 10.35, "interband_onset_eV": null, "reflectance_percent": {"450 nm": 77, "550 nm": 80, "633 nm": 81, "650 nm": 81}, "permittivity_at_633_nm": {"ε1": -21, "ε2": 15}, "interband_ε2": {"0.5 eV": 121, "0.75 eV": 71, "1 eV": 51, "1.25 eV": 40, "1.5 eV": 27, "2 eV": 14, "3 eV": 4.8, "5 eV": 5.1}, "plasmonic_quality_−ε1/ε2_at_633_nm": 1.4, "colour_CIELAB": {"L*": 92, "a*": -1, "b*": 2, "C*": 2}, "sunlight_absorbed_by_an_opaque_piece_percent": 20, "daylight_through_a_10_nm_film_percent": 26, "width_of_hyperbolic_range_eV": 0.0, "absorption_of_a_small_sphere_in_water_um2_per_um3": {"400 to 700 nm": 16, "700 to 1350 nm": 2.3}, "mean_interband_ε2_from_800_to_2500_nm": 56}, "ground_state": {"method": "r²SCAN", "program": "dft", "energy_above_hull_meV_per_atom": 18, "magnetic_order": "none"}, "notes_on_the_results": {"notes": ["The free electrons' plasma energy is 5.67 eV (4.9 across c and 6.9 along c). The plasmon is given for light polarised along c, where the crystal conducts best. That polarisation's ε₁ first rises through zero at 8.06 eV, but with an ε₂ of 2.1 that is too damped to count as a plasmon. With such a loss a zero counts only if its width is under a fifth of its energy, and this one's width is 3.40 eV. The lowest zero that is sharp, or has little loss, is the plasmon at 10.35 eV.", "Up to 8 eV, the mean ε₂ of the transitions between bands has a local peak of 5.5 at 4.5 eV. For light polarised along c, the ε₂ of the transitions between bands is already over 1 at 0.3 eV, the lowest energy that is looked at, so no onset is given. A clear window, in which it stays under 1 just above the plasmon, is looked for only where the plasmon lies under 5 eV.", "At 633 nm, by axis, ε is −21 + 18i across c and −22 + 7.9i along c. Depending on the polarisation, it reflects 77% across c and 88% along c, a contrast of 10 points by the unrounded values.", "Between 0.5 and 5 eV, a small sphere of it in water absorbs with its most prominent peak at 3.80 eV, where its cross-section for each volume is 99 μm² per μm³ and ε is −3.0 + 3.8i. The sphere's plasmon needs ε₁ near −3.5 and a small ε₂."]}, "run_times": {"this_property": ["r²SCAN single point with independent-particle optics (11 atoms, 360 k-points, 147 bands, k·p interpolation between the k-points): 1.7 min on 4 vCPUs (AMD EPYC)."]}}